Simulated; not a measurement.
{"formula": "TmPdAl", "space_group": "Pnma", "property": "surface energy and work function", "of": {"face": "(1 0 0)", "termination": "Tm, with Al at 0.74 Å beneath it as cut"}, "method": {"name": "r²SCAN on a slab", "program": "our DFT code", "known_error": "In our r²SCAN tests, work functions were 0.2 eV too low on average and up to 0.7 (37 faces of 16 crystals), and five elements' mean surface energies within 21% of measurement; compounds' are untested."}, "notes": ["The surface stress is rough: in our test on one face of a metal, it went from 0.8 to 1.9 N/m with the mesh and the thickness.", "The cut breaks 17.8 Tm–Al (3.19 to 3.24 Å), 11.8 Tm–Pd (3.03 Å), 11.8 Tm–Tm (3.55 to 3.56 Å), 5.9 Al–Al (3.06 Å) and 5.9 Pd–Al (2.58 Å) bonds per nm², for the two new faces together.", "The slab is bare and stoichiometric. A learned potential (PET-OMat) chose its cut and starting positions, from which r²SCAN relaxed it. A reconstruction may have been missed, and no other thickness was tried.", "The remaining notes are on the crystal's structure and ground state.", "Tm is calculated as trivalent, with its 4f electrons held in the core, so their moment and levels are left out. Its PAW file is pslibrary's, regenerated with an added f projector that was set by agreement with VASP."], "caution": "The crystal's structure or ground state is in some doubt; see the notes after the results.", "values": {"surface_energy_J_per_m2": 1.52, "work_function_eV": 2.98, "tensile_surface_stress_averaged_over_directions_N_per_m": 1.1, "outer_atoms_move_out_from_slab_middle_A": {"Tm": -0.21}}, "structure": {"cell": {"a": 6.773, "b": 4.38, "c": 7.713}, "sites": [["Tm", "4c", 0.0331, 0.25, 0.1799], ["Pd", "4c", 0.2673, 0.25, 0.8803], ["Al", "4c", 0.1421, 0.25, 0.5611]], "relaxed_in": "r²SCAN", "starting_structure": "a calculated one from the Materials Project", "slab": {"atoms": 24, "thickness_A": 13.5, "surface_cell": {"a": 4.38, "b": 7.71, "gamma": 90.0}}}, "ground_state": {"method": "r²SCAN", "program": "our DFT code", "energy_above_hull_meV_per_atom": 0, "magnetic_order_without_4f_moments": "none"}, "notes_on_the_results": {"notes": ["The remaining notes are on the crystal's structure and ground state.", "Learned potentials relaxed some other structures of this formula and put them higher, and DFT didn't calculate them, so one may still be lower."]}, "run_times": {"this_property": ["The learned potential PET-OMat, first guess at the structure, which DFT may not use (12 atoms): 8 s on 4 vCPUs (AMD EPYC).", "The learned potential PET-OMat, screening and relaxations of candidate slabs, 3 runs (at most 112 atoms): from 39 s (1 face) to 4.0 min (13 faces) on 16 vCPUs (AMD EPYC), summing to 5.7 min.", "Our DFT code, r²SCAN relaxation in a fixed cell, 3 runs (cell with vacuum, 5 steps): from 25 s (24 atoms, 45 k-points) to 79 s (36 atoms, 36 k-points) on 16 vCPUs (AMD EPYC), summing to 2.4 min.", "Our DFT code, r²SCAN single point, 6 runs: from 23 s (12 atoms, 936 k-points) to 54 s (36 atoms, 78 k-points, cell with vacuum) on 16 vCPUs (AMD EPYC), summing to 3.3 min.", "Together these used 3.0 vCPU-hours.", "These runs were for 3 cuts of its faces together."]}}